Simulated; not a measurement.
{"formula": "SrBe(OH)4", "space_group": "I4_1/acd", "property": "phonon spectrum", "method": {"name": "harmonic phonons by finite displacements in r²SCAN", "program": "Our DFT code for the forces and phonopy 4.13 for the interpolation, with our own scripts for the force constants and sums", "known_error": "In our tests of r²SCAN, 11 of 136 crystals with a measured structure had an imaginary mode, and in 7 crystals whose lowest mode was at 20i to 73i cm⁻¹, VASP's lay within 9 cm⁻¹ of it."}, "notes": ["The LO–TO splitting is from Born charges and ε∞ found by perturbation theory in our DFT code with r²SCAN.", "The zone's boundary is listed only where a wave doubles the cell.", "A negative frequency is an imaginary one.", "Wavevectors q are in the reciprocal axes of the conventional cell.", "The remaining notes are on the crystal's structure and ground state.", "The gap in r²SCAN is typically 20 to 30% too narrow, by our tests."], "caution": "Some of these results are doubtful; see the notes after them.", "values": {"has_imaginary_modes": null, "highest_frequency_cm-1": 3838, "optical_frequencies_at_gamma_cm-1": [-19, -19, 47, 47, 61, 61, 69, 82, 84, 93, 93, 97, 97, 97, 106, 106, 107, 108, 108, 116, 122, 122, 124, 124, 127, 136, 138, 138, 147, 148, 149, 149, 152, 154, 154, 158, 168, 168, 170, 173, 173, 177, 182, 183, 186, 186, 190, 193, 202, 202, 204, 204, 204, 206, 218, 218, 218, 218, 219, 222, 224, 227, 233, 234, 234, 235, 236, 246, 246, 250, 250, 250, 250, 276, 280, 280, 293, 303, 303, 308, 311, 311, 324, 324, 324, 326, 326, 342, 348, 352, 359, 360, 366, 366, 367, 373, 376, 378, 387, 388, 390, 390, 396, 396, 400, 404, 404, 408, 408, 414, 416, 417, 417, 426, 428, 429, 438, 438, 439, 442, 450, 453, 458, 458, 502, 529, 536, 536, 539, 539, 541, 546, 547, 549, 549, 551, 552, 552, 561, 561, 563, 576, 602, 602, 609, 609, 613, 615, 616, 619, 627, 627, 637, 643, 654, 662, 662, 698, 698, 700, 702, 704, 711, 711, 711, 715, 715, 721, 724, 726, 758, 773, 779, 779, 782, 782, 798, 802, 802, 806, 806, 819, 820, 820, 840, 842, 842, 857, 870, 875, 875, 910, 924, 924, 925, 936, 938, 938, 938, 943, 962, 965, 970, 993, 993, 3798, 3798, 3799, 3799, 3799, 3799, 3801, 3801, 3803, 3803, 3803, 3804, 3805, 3805, 3806, 3806, 3823, 3823, 3823, 3823, 3825, 3825, 3825, 3826, 3828, 3829, 3829, 3829, 3834, 3834, 3836, 3838], "frequencies_at_zone_boundary_cm-1": {"q = (1/2, 0, 1/2)": [4, 4, 46, 46, 53, 53, 64, 64, 73, 73, 74, 74, 84, 84, 90, 90, 96, 96, 103, 103, 109, 109, 113, 113, 118, 118, 130, 130, 137, 137, 140, 140, 143, 143, 151, 151, 156, 156, 161, 161, 168, 168, 172, 172, 179, 179, 187, 187, 193, 193, 200, 200, 203, 203, 210, 210, 213, 213, 215, 215, 219, 219, 223, 223, 234, 234, 238, 238, 241, 241, 247, 247, 250, 250, 256, 256, 280, 280, 292, 292, 302, 302, 309, 309, 316, 316, 327, 327, 331, 331, 339, 339, 348, 348, 358, 358, 361, 361, 378, 378, 382, 382, 396, 396, 402, 402, 403, 403, 404, 404, 411, 411, 419, 419, 421, 421, 427, 427, 433, 433, 437, 437, 449, 449, 470, 470, 477, 477, 523, 523, 532, 532, 543, 543, 545, 545, 549, 549, 550, 550, 559, 559, 569, 569, 585, 585, 596, 596, 619, 619, 622, 622, 628, 628, 643, 643, 654, 654, 664, 664, 684, 684, 691, 691, 699, 699, 707, 707, 725, 725, 750, 750, 755, 755, 775, 775, 780, 780, 787, 787, 791, 791, 806, 806, 821, 821, 844, 844, 855, 855, 872, 872, 884, 884, 911, 911, 920, 920, 938, 938, 942, 942, 950, 950, 979, 979, 985, 985, 3798, 3798, 3799, 3799, 3800, 3800, 3800, 3800, 3804, 3804, 3804, 3804, 3805, 3805, 3805, 3805, 3823, 3823, 3824, 3824, 3824, 3824, 3826, 3826, 3829, 3829, 3832, 3832, 3833, 3833, 3837, 3837], "q = (0, 0, 1)": [32, 32, 50, 50, 64, 64, 65, 65, 70, 70, 81, 81, 85, 85, 88, 88, 91, 91, 99, 99, 107, 107, 112, 112, 122, 122, 129, 129, 129, 129, 133, 133, 150, 150, 152, 152, 154, 154, 164, 164, 170, 170, 172, 172, 184, 184, 187, 187, 194, 194, 196, 196, 201, 201, 211, 211, 213, 213, 214, 214, 222, 222, 234, 234, 237, 237, 239, 239, 240, 240, 241, 241, 249, 249, 270, 270, 276, 276, 277, 277, 305, 305, 314, 314, 317, 317, 325, 325, 328, 328, 336, 336, 340, 340, 355, 355, 367, 367, 378, 378, 383, 383, 385, 385, 402, 402, 404, 404, 404, 404, 415, 415, 418, 418, 423, 423, 424, 424, 429, 429, 435, 435, 457, 457, 459, 459, 478, 478, 536, 536, 538, 538, 544, 544, 549, 549, 553, 553, 554, 554, 561, 561, 576, 576, 577, 577, 588, 588, 616, 616, 621, 621, 636, 636, 638, 638, 640, 640, 654, 654, 663, 663, 696, 696, 714, 714, 715, 715, 728, 728, 743, 743, 757, 757, 771, 771, 777, 777, 796, 796, 796, 796, 823, 823, 825, 825, 842, 842, 852, 852, 856, 856, 871, 871, 920, 920, 930, 930, 933, 933, 939, 939, 953, 953, 972, 972, 992, 992, 3798, 3798, 3799, 3799, 3799, 3799, 3800, 3800, 3803, 3803, 3804, 3804, 3805, 3805, 3806, 3806, 3823, 3823, 3823, 3823, 3825, 3825, 3826, 3826, 3829, 3829, 3829, 3829, 3834, 3834, 3837, 3837], "q = (1/2, 1/2, 0)": [45, 45, 48, 48, 58, 58, 61, 61, 65, 65, 69, 69, 82, 82, 85, 85, 95, 95, 102, 102, 105, 105, 107, 107, 126, 126, 129, 129, 136, 136, 138, 138, 144, 144, 148, 148, 151, 151, 164, 164, 170, 170, 176, 176, 180, 180, 185, 185, 190, 190, 201, 201, 208, 208, 210, 210, 211, 211, 214, 214, 215, 215, 221, 221, 232, 232, 242, 242, 244, 244, 246, 246, 253, 253, 259, 259, 276, 276, 296, 296, 302, 302, 311, 311, 314, 314, 321, 321, 325, 325, 332, 332, 345, 345, 358, 358, 361, 361, 382, 382, 393, 393, 397, 397, 398, 398, 408, 408, 408, 408, 415, 415, 418, 418, 422, 422, 426, 426, 428, 428, 443, 443, 458, 458, 469, 469, 476, 476, 516, 516, 533, 533, 546, 546, 548, 548, 548, 548, 549, 549, 553, 553, 561, 561, 594, 594, 599, 599, 614, 614, 622, 622, 633, 633, 642, 642, 662, 662, 670, 670, 681, 681, 696, 696, 697, 697, 711, 711, 721, 721, 744, 744, 746, 746, 773, 773, 776, 776, 791, 791, 793, 793, 802, 802, 829, 829, 839, 839, 864, 864, 870, 870, 891, 891, 904, 904, 921, 921, 925, 925, 964, 964, 965, 965, 970, 970, 970, 970, 3798, 3798, 3799, 3799, 3799, 3799, 3800, 3800, 3804, 3804, 3804, 3804, 3804, 3804, 3805, 3805, 3824, 3824, 3824, 3824, 3824, 3824, 3824, 3824, 3832, 3832, 3832, 3832, 3834, 3834, 3834, 3834]}, "dispersion_cm-1": {"(ζ, 0, 0)": {"ζ = 0": [-19, -19, 0, 0, 0, 47, 49, 61, 61, 69, 82, 84, 93, 93, 97, 97, 98, 106, 106, 107, 108, "…", 3829, 3834, 3836, 3838, 3838], "ζ = 1/3*": [-24, 30, 33, 40, 43, 45, 58, 58, 65, 71, 74, 80, 83, 85, 93, "…", 3831, 3833, 3834, 3838, 3838], "ζ = 1/2*": [-20, 41, 46, 46, 48, 49, 59, 66, 70, 75, 77, 77, 80, 81, 86, "…", 3832, 3833, 3834, 3837, 3838], "ζ = 1": [32, 32, 50, 50, 64, 64, 65, 65, 70, 70, 81, 81, 85, 85, 88, 88, 91, 91, 99, 99, 107, 107, 112, 112, 122, 122, 129, 129, 129, 129, "…", 3825, 3825, 3829, 3829, 3829, 3829, 3834, 3834, 3837, 3837]}, "(ζ, ζ, 0)": {"ζ = 0": [-19, -19, 0, 0, 0, 47, 49, 61, 61, 69, 82, 84, 93, 93, 97, 97, 98, 106, 106, 107, 108, "…", 3829, 3834, 3836, 3838, 3838], "ζ = 1/4*": [26, 28, 31, 32, 48, 48, 56, 58, 66, 69, 72, 76, 82, 87, 88, "…", 3830, 3831, 3834, 3834, 3837, 3837], "ζ = 1/2": [45, 45, 48, 48, 58, 58, 61, 61, 65, 65, 69, 69, 82, 82, 85, 85, 95, 95, 102, 102, 105, 105, 107, 107, 126, 126, 129, 129, 136, 136, "…", 3824, 3824, 3832, 3832, 3832, 3832, 3834, 3834, 3834, 3834]}, "(0, 0, ζ)": {"ζ = 0": [-19, -19, 0, 0, 0, 47, 47, 61, 61, 69, 82, 84, 93, 93, 97, 97, 97, 106, 106, 108, 108, 108, 116, 122, 122, "…", 3829, 3829, 3829, 3834, 3834, 3836, 3838], "ζ = 1/2*": [17, 17, 26, 26, 47, 47, 48, 69, 72, 72, 84, 85, 85, 86, 90, 90, 103, 103, 103, 108, 108, 110, 110, 116, "…", 3829, 3829, 3829, 3834, 3834, 3836, 3838], "ζ = 1": [32, 32, 50, 50, 64, 64, 65, 65, 70, 70, 81, 81, 85, 85, 88, 88, 91, 91, 99, 99, 107, 107, 112, 112, 122, 122, 129, 129, 129, 129, "…", 3825, 3825, 3829, 3829, 3829, 3829, 3834, 3834, 3837, 3837]}}, "density_of_states": {"bin_width_cm-1": 200, "percent_of_modes": [21, 23, 17, 15, 11, 0, 0, 0, 0, 0, 0, 0, 0, 0, 0, 0, 0, 0, 3, 11], "percent_imaginary": 0.1}, "mean_frequency_cm-1": null, "zero_point_energy_meV_per_atom": null, "vibrational_entropy_J_per_K_mol_atoms": null, "isochoric_heat_capacity_J_per_K_mol_atoms": null}, "structure": {"origin_choice": 2, "cell": {"a": 9.492, "c": 17.11}, "sites": [["Sr", "8a", 0, 0.25, 0.375], ["Sr", "8b", 0, 0.25, 0.125], ["Be", "16e", 0.0353, 0, 0.25], ["O", "32g", 0.0636, 0.0031, 0.8285], ["O", "32g", 0.1053, 0.1227, 0.0053], ["H", "32g", 0.1005, 0.0294, 0.984], ["H", "32g", 0.1633, 0.0111, 0.8196]], "relaxed_in": "r²SCAN", "starting_structure": "a measured one from the Crystallography Open Database"}, "ground_state": {"method": "r²SCAN", "program": "our DFT code", "energy_above_hull_meV_per_atom": 0, "magnetic_order": "none"}, "notes_on_the_results": {"notes": ["The force constants are from frozen waves at 4 distinct wavevectors, on a superlattice that is at least 18 Å across. One more wave was calculated, where the interpolation was imaginary.", "It isn't settled whether any mode is imaginary. The lowest calculated mode is 22i cm⁻¹ at q = (1/3, 0, 1/3). That mode's stiffness is within the calculation's noise of zero. It has 52% of its kinetic energy on Sr, 32% on O and 14% on H. H moves furthest.", "The optical frequencies at Γ are without the shift of the longitudinal modes, which takes none above the highest.", "The sums over the modes don't count as values, since they need every mode to be real, which is in doubt. With every imaginary mode, which is 0.1% of all, taken as a real one of the same size, the sums over the zone give a mean frequency of 884 cm⁻¹, a zero-point energy of 164.4 meV per atom, and at 298 K an entropy of 15.6 and a heat capacity of 14.9 J/(K·mol of atoms). The lowest gap in the spectrum runs from 502 to 512 cm⁻¹.", "The dispersion's lines are in the reciprocal axes of the conventional cell, and run from Γ up to the wave that doubles the primitive cell. A point with * is interpolated, which is least sure for the lowest branches, and can make a real mode imaginary. At ζ = 0 the longitudinal modes have their shift for that direction. A mode with * that lies below the lowest calculated one may be the interpolation's own error. Here the interpolation may well make the lowest modes too soft. Only the lowest and the highest modes are listed, and … stands for the rest."]}, "run_times": {"this_property": ["Our DFT code, r²SCAN single point, 265 runs: from 17 s (80 atoms, 32 k-points) to 3.4 min (160 atoms, 16 k-points) on 16 vCPUs, summing to 5.5 h.", "Our DFT code, r²SCAN DFPT permittivity and Born charges with their ground state (80 atoms, 16 k-points, further k-points of its own for the field's response): 36 s on 16 vCPUs (AMD EPYC).", "phonopy, phonon spectrum and thermal properties from given force constants (80 atoms): 84 s on 4 vCPUs (Intel Xeon).", "phonopy, phonon density of states from given force constants (80 atoms): 12 s on 4 vCPUs (Intel Xeon).", "phonopy, phonon dispersion from given force constants (80 atoms): 8 s on 4 vCPUs (Intel Xeon).", "Together these used 88 vCPU-hours."]}}